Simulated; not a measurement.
{"formula": "Zn2MoO4(TeO3)", "space_group": "P2_1", "property": "surface energy and band edges", "of": {"face": "(1 0 1)", "termination": "Zn, with O at 0.25 Å beneath it as cut"}, "method": {"name": "r²SCAN on a slab, with HSE06 for the band edges that are marked so", "program": "dft", "known_error": "In our tests on ten faces, ionisation energies were on average 0.4 eV off in HSE06 and 0.8 in r²SCAN, and up to 1.1 and 1.7 too low (MgO), and seven faces' affinities 0.3 and 0.4 eV off on average, and up to 0.9 and 1.2; the surface energy is untested."}, "notes": ["The band edges are the crystal's own, and leave out the face's states in the gap.", "The cut breaks 7.4 Zn–O (1.93 to 2.15 Å) bonds per nm², for the two new faces together.", "The slab is bare and stoichiometric. A learned potential (PET-OMat) chose its cut and starting positions, from which r²SCAN relaxed it, with its middle held. A reconstruction may have been missed.", "The values leave out spin–orbit coupling.", "The remaining notes are on the crystal's structure and ground state.", "In a wide-gap oxide of Ti, V, Nb, Ta, Mo or W, the gap in r²SCAN is typically 0 to 15% below the measured edge of absorption, by our tests."], "values": {"surface_energy_J_per_m2": 0.61, "ionisation_energy_eV": 7.33, "electron_affinity_eV": 3.51, "ionisation_energy_hse06_eV": 7.95, "electron_affinity_hse06_eV": 3.15, "gap_at_face_eV": 3.66, "filled_surface_states_above_valence_top_eV": 0.16, "tensile_surface_stress_averaged_over_directions_N_per_m": -0.3, "outer_atoms_move_out_from_slab_middle_A": {"Zn": -0.53}}, "structure": {"cell": {"a": 5.163, "b": 8.43, "c": 7.267, "beta": 99.53}, "sites": [["Zn", "2a", 0.0233, 0, 0.2616], ["Zn", "2a", 0.4476, 0.176, 0.9859], ["Mo", "2a", 0.4227, 0.67, 0.4832], ["Te", "2a", 0.0141, 0.8886, 0.8574], ["O", "2a", 0.1882, 0.346, 0.954], ["O", "2a", 0.2057, 0.6972, 0.8689], ["O", "2a", 0.2212, 0.5204, 0.5522], ["O", "2a", 0.2454, 0.8484, 0.4473], ["O", "2a", 0.2522, 0.9891, 0.0487], ["O", "2a", 0.2872, 0.1935, 0.3453], ["O", "2a", 0.4966, 0.1096, 0.7337]], "relaxed_in": "r²SCAN", "starting_structure": "a measured one from the Crystallography Open Database", "slab": {"atoms": 110, "thickness_A": 19.3, "surface_cell": {"a": 8.43, "b": 9.59, "gamma": 90.0}}}, "ground_state": {"method": "r²SCAN", "program": "dft", "energy_above_hull_meV_per_atom": 0, "magnetic_order": "none"}, "notes_on_the_results": {"notes": ["Another cut of this face gives 0.52 J/m²."]}, "run_times": {"this_property": ["The learned potential PET-OMat, first guess at the structure, which DFT may not use (22 atoms): 16 s on 4 vCPUs (AMD EPYC).", "The learned potential PET-OMat, screening and relaxations of candidate slabs, 4 runs (at most 128 atoms): from 2.4 min (1 face) to 10 min (13 faces) on 16 vCPUs, summing to 21 min.", "r²SCAN relaxation in a fixed cell, 6 runs (cell with vacuum): from 30 s (44 atoms, 8 k-points, 7 steps) to 1.7 min (110 atoms, 4 k-points, 9 steps) on 16 vCPUs (AMD EPYC), summing to 5.7 min.", "r²SCAN single point, 17 runs: from 10 s (44 atoms, 18 k-points) to 11 min (132 atoms, 48 k-points, cell with vacuum) on 16 vCPUs (AMD EPYC), summing to 26 min.", "r²SCAN single point, 3 runs (22 atoms): from 25 s (63 k-points) to 27 s (40 k-points) on 4 vCPUs (AMD EPYC), summing to 77 s.", "r²SCAN single point with band energies, 3 runs (cell with vacuum): from 74 s (66 atoms, 12 k-points, bands at 29 k-points) to 2.2 min (110 atoms, 9 k-points, bands at 14 k-points) on 16 vCPUs (AMD EPYC), summing to 5.5 min.", "r²SCAN single point with band energies, 2 runs (22 atoms, bands at 1 k-point): 15 s (20 k-points) and 16 s (24 k-points) on 4 vCPUs (AMD EPYC).", "HSE06 single point with band energies (22 atoms, 20 k-points, bands at 1 k-point): 61 s on 16 vCPUs (Intel Xeon).", "HSE06 single point, 3 runs (cell with vacuum): from 70 s (44 atoms, 6 k-points) to 1.9 min (66 atoms, 4 k-points) on 16 vCPUs (AMD EPYC), summing to 4.7 min.", "Together these used 17 vCPU-hours.", "These runs were for 5 cuts of its faces together."]}}